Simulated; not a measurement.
{"title": "Selective deposition: a molecule's loss from a full layer of benzotriazole on amorphous SiO₂ with 4.1 OH per nm², by H₂ [hydrogen]", "notation": "A star marks what is bound to the surface. Where an atom or a bond is called the face's, it may be the layer's.", "scope": "Only a few sorts of loss were searched, and “the by-product” is whatever leaves the layer. What leaves may be another tautomer than the inhibitor's.", "series": [{"series": "Selective deposition: a molecule's loss from a layer of benzotriazole on each surface, by H₂ [hydrogen]", "what_changes": "the surface"}, {"series": "Selective deposition: a molecule's loss from a layer of each inhibitor on amorphous SiO₂ with 4.1 OH per nm², by H₂ [hydrogen]", "what_changes": "the inhibitor"}, {"series": "Selective deposition: a molecule's loss from a layer of benzotriazole on amorphous SiO₂ with 4.1 OH per nm², by each co-reactant", "what_changes": "the co-reactant"}], "method": {"slab": "The slab was cut from a glass that the learned potential PET-MAD-S 1.6 quenched from the melt, and that r²SCAN+rVV10 relaxed to zero stress. Its lower part is held, and the cut bonds there are capped with H or OH. That potential chose which silanols to condense, and annealed the top, and r²SCAN+rVV10 then chose among several forms. It carries a layer of C₆H₄N₃ from benzotriazole, held by N–Si bonds, in place of some of the face's OH (benzotriazole + OH* → C₆H₄N₃* + H₂O), with 3 in the cell, or 2.1 per nm². Learned potentials proposed that packing, and it's full by our own criterion. For each sort of loss up to three molecules were tried, from the half that the potential finds better held (or the nearest pairs, for a disulfide), and the easiest is given. A weaker one may go sooner, and the last ones later. For this record DFT relaxed all but the 34 held atoms of the slab's 134 (Si₂₉C₁₈H₂₁N₉O₅₇), in a periodic cell of 12.05 by 12.04 Å at 91° (1.45 nm²) that is 30 Å high.", "dft": "Plane-wave PAW DFT, with a cutoff of 540 eV (around which the plane waves fade out), the Γ point alone, Gaussian smearing of 0.01 eV and a dipole correction. Each gas is one molecule in a box, at the same cutoff. Structures were converged on r²SCAN+rVV10's own forces, to 0.03 eV/Å unless a doubt says otherwise, by our optimiser, in which a learned potential only chooses the next point. Each energy is then a single point with a search for lower electronic states, magnetic ones included. The values in HSE06-D3(BJ), optB88-vdW, rev-vdW-DF2 and ωB97M-V are such single points on r²SCAN+rVV10's structures, and not those methods' own minima or saddles.", "search_for_poses": "The bound state is the lowest unreacted one that the searches for reactions met, so only places near the reacting sites were tried.", "search_for_reactions": "The sorts of reaction were chosen by rule, from the molecule's groups and the face's sites. Each was searched with the potential PET-MAD (PET-MAD-S 1.6, learned from r²SCAN without spin), with D3(BJ) added, from many docked starts at a few sites of each kind, by climbing from half-made bonds and by driving them. DFT followed the likeliest paths of the likeliest sorts, going by their tops and by how firmly their products are held. A product is its own path's, and a lower one may lie at another site. A saddle has a negative curvature in DFT, and was followed down on both sides. No barrier was searched for between the gas, the bound state and a path's own start. A lower path, or another reaction altogether, may exist.", "warnings": "The optimiser's points go through the program's interface for dynamics, which can warn of a trajectory's energy whenever the search jumps to an unrelated structure. A real change of electronic state at a given structure shows against its single point, and is then listed as a doubt.", "states": "All of these are r²SCAN+rVV10's, unless a key names another method. An atom's number is its place in the cell, and a bonded neighbour is any atom within about 1.3 times the sum of the covalent radii, which at a saddle can be a mere contact. Energies count from the surface before the step, with any arriving gas far away. An imaginary wavenumber is from DFT's curvature along a direction that the optimiser's model gave, so its size is a lower limit. A slab's gap and edges are those of the whole thin slab at its k-points, surface states and underside included, so they aren't the material's own. Where a molecule has no bound empty level, its LUMO is a state of its box. The dipole is the whole cell's, and is positive where its positive end is on top. Lists of vibrations hold the other atoms still, and so can give a smaller imaginary one. Positions are those of the molecule and the atoms that hold it, with the vacuum along +z."}, "known_errors": ["This method's transition states missed our check against measurements: r²SCAN+rVV10 put 18 of 19, mostly of small molecules on silicon and metals, lower against the gas than experiments do, and was off by 0.38 eV on average (76% of their mean size, or 3.7 decades in a rate at 250 °C), and rev-vdW-DF2 by 0.30 eV (59%). A second check judged r²SCAN+rVV10's mean errors by pass marks that we fixed beforehand. Its measurements are mostly of small molecules, and its desorptions mostly of weakly bound ones, near 200 K. The 55 free-energy barriers to desorption from metals were 22% off, mostly too high, which passes, but is no better than guessing one value for all (rev-vdW-DF2 was 30% off, mostly too low, and misses). Without Au and Ag r²SCAN+rVV10's error is 32%, which would miss. The 31 on bare oxides and graphite were 18% off, which passes (rev-vdW-DF2 was 29% off, and misses). The 20 prefactors of desorption were 1.5 decades off, mostly too high, which only just passes, but is no better than guessing one value for all. The 16 free-energy barriers to a first reaction on metals were 26% off, mostly too low, which misses (rev-vdW-DF2 was 26% off, mostly too low, and misses). The 14 free-energy barriers to a layer's decomposition on metals were 51% off, mostly too high, which misses, and is no better than guessing one value for all (rev-vdW-DF2 was 50% off, and misses). The worst was four times too high, in a perfect layer that left its fragments no free site, and 3 more layers gave no value. The 10 chances that a precursor reacts at a collision were 4.2 decades off, too high in 8, which misses, and is no better than guessing one value for all (rev-vdW-DF2 was 4.0 decades off, too high in 8, and misses). About half of those references are our estimates from the dose that saturates a face, whereas the calculation is for its best site. The 12 chances that H₂ or CH₄ reacts at a collision with a metal were 1.6 decades off, too high in 12, which passes (rev-vdW-DF2 was 1.0 decades off, too high in 10, and passes). The 43 full layers' densities were 27% off, which misses. On metals the outcome was right for 42 of 43 molecules that react on heating, and 18 of 27 that leave whole, which misses. Another 5 of its slowest cases hadn't ended. No rate was checked for a precursor of Mo, Ru or Hf, on a native oxide, or for any precursor on a layer.", "Outside the rates, energies are electronic ones, extrapolated to no smearing, with no zero-point, thermal or entropy terms and no spin–orbit coupling. They hold for this slab and coverage, and the slab's size wasn't varied for this case.", "The layer is one small, perfect patch, and its neighbours' rearranging adds noise to every energy. A molecule beside a gap, a step or an earlier loss may go much sooner. One that has made further bonds to the face or to its neighbours, which this layer leaves out, may go much later.", "These are calculated steps on ideal slabs, and no forecast of whether or where a film grows, even where the methods agree. A rule that we built on such steps called 22 of 50 published cases of selective deposition rightly (44%), where always saying “no selectivity” gets 25.", "The SiO₂ slab isn't in its lowest form. The values here count from the slab as it was prepared, unless they say otherwise."], "doubts": ["This is one patch of 1.5 nm² of one glass, whose sites differ from each other and from other patches'. It has strained small rings, and hollows about 5 Å deep.", "Some of these results are doubtful; see the notes after them."], "binding": {"value": {"quantity": "adsorption energy, which is negative where it binds. With its sign turned it's the barrier to desorption, if none lies in the way of adsorption", "eV": {"r²SCAN+rVV10": -0.06, "HSE06-D3(BJ)": -0.08, "optB88-vdW": -0.13, "rev-vdW-DF2": -0.07, "ωB97M-V": -0.09}, "agreement": "The slab's 5 methods with dispersion agree on the sign, and span 0.07 eV, about a value near zero."}, "held_by": "no bond or hydrogen bond, going by distances", "shortest_distances_Å": {"its H to the face's O": 2.86}, "states": {"the surface alone": {"bonded_neighbours_Å": {"Si74": "O94 1.60, O77 1.61, O78 1.65, O63 1.66", "O90": "H91 0.97, Si69 1.60"}, "bader_charges_e": {"Si74": 3.35, "O90": -1.48}, "gap_eV": {"r²SCAN+rVV10": 3.04, "HSE06-D3(BJ)": 3.76}, "band_edges_from_the_vacuum_eV": {"r²SCAN+rVV10": {"highest_filled": -5.73, "lowest_empty": -2.69}, "HSE06-D3(BJ)": {"highest_filled": -6.09, "lowest_empty": -2.33}}, "dipole_e_Å": 0.04}, "the free molecule": {"bonded_neighbours_Å": {"H135": "H136 0.74", "H136": "H135 0.74"}, "bader_charges_e": {"H135": 0.0, "H136": 0.0}, "homo_lumo_gap_eV": {"r²SCAN+rVV10": 10.91, "HSE06-D3(BJ)": 11.49}}, "the bound molecule": {"bonded_neighbours_Å": {"Si74": "O94 1.60, O77 1.61, O78 1.65, O63 1.66", "O90": "H91 0.97, Si69 1.60", "H135": "H136 0.74", "H136": "H135 0.74"}, "bader_charges_e": {"Si74": 3.35, "O90": -1.49, "H135": -0.02, "H136": 0.02, "sum over the atoms from the gas": 0.0}, "gap_eV": {"r²SCAN+rVV10": 3.02, "HSE06-D3(BJ)": 3.74}, "dipole_e_Å": -0.01}}, "vibrations": {"method": "r²SCAN+rVV10, harmonic, with imaginary wavenumbers written as negative", "moving_atoms": "H2", "zero_point_energy_less_the_reactants_eV": 0.04, "wavenumbers_per_cm": [4387, 237, 186, 144, 81, 34]}, "positions_Å": "O63 7.10 2.74 13.53; Si69 6.21 -0.80 14.40; Si74 7.41 1.90 14.93; O77 6.34 0.69 14.93; O78 8.87 1.13 15.03; O90 7.42 -1.69 14.95; H91 7.40 -2.65 15.06; O94 7.14 2.76 16.25; H135 7.61 0.05 18.00; H136 7.88 -0.39 17.47"}, "reactions": [{"sort": "the group's replacement by the co-reactant", "equation": "C₆H₄N₃* + H₂ → benzotriazole + H*", "reacting_bonds": {"where_the_path's_search_began": "at a Si atom bonded to one N and three O, for the second molecule that was tried", "bonds_to_form": ["H136–N113", "H135–Si72"], "bonds_to_break": ["H135–H136", "N114–Si72"]}, "outcome": "Two saddles were found on the path.", "values": [{"quantity": "barrier, from the bound molecule to the highest saddle", "eV": {"r²SCAN+rVV10": 1.54, "HSE06-D3(BJ)": 1.55, "optB88-vdW": 1.69, "rev-vdW-DF2": 1.57, "ωB97M-V": 1.73}, "agreement": "The slab's 5 methods with dispersion span 0.19 eV, or 12% of r²SCAN+rVV10's value."}, {"quantity": "energy of the highest saddle, from the reactants apart", "eV": {"r²SCAN+rVV10": 1.48, "HSE06-D3(BJ)": 1.46, "optB88-vdW": 1.57, "rev-vdW-DF2": 1.49, "ωB97M-V": 1.64}, "agreement": "The slab's 5 methods with dispersion agree on the sign, and span 0.18 eV, or 12% of r²SCAN+rVV10's value."}, {"quantity": "reaction energy with all the products on the surface, from the reactants apart", "eV": {"r²SCAN+rVV10": 0.12, "HSE06-D3(BJ)": 0.05, "optB88-vdW": 0.13, "rev-vdW-DF2": 0.15, "ωB97M-V": -0.01}, "agreement": "The slab's 5 methods with dispersion lie on both sides of zero, and span 0.16 eV, or 133% of r²SCAN+rVV10's value."}, {"quantity": "reaction energy with the by-product in the gas, from the reactants apart", "eV": {"r²SCAN+rVV10": 1.02, "HSE06-D3(BJ)": 0.94, "optB88-vdW": 1.16, "rev-vdW-DF2": 0.92, "ωB97M-V": 0.97}, "agreement": "The slab's 5 methods with dispersion agree on the sign, and span 0.24 eV, or 24% of r²SCAN+rVV10's value."}, {"quantity": "desorption energy of the by-product, which includes the surface's relaxation afterwards, with no barrier searched for", "eV": {"r²SCAN+rVV10": 0.9, "HSE06-D3(BJ)": 0.89, "optB88-vdW": 1.02, "rev-vdW-DF2": 0.77, "ωB97M-V": 0.98}, "agreement": "The slab's 5 methods with dispersion agree on the sign, and span 0.25 eV, or 28% of r²SCAN+rVV10's value."}], "states": [{"state": "the path's start", "is": "a minimum", "energy_eV": 0.2, "lengths_Å": {"H136–N113": 2.76, "H135–Si72": 4.54, "H135–H136": 0.75, "N114–Si72": 1.76}}, {"state": "saddle 1", "is": "a saddle", "energy_eV": 1.48, "lengths_Å": {"H136–N113": 1.25, "H135–Si72": 1.69, "H135–H136": 1.01, "N114–Si72": 1.86}, "angles_deg": {"H135–H136–N113": 143, "H136–H135–Si72": 108, "N114–Si72–H135": 80}, "imaginary_wavenumber_per_cm": 936, "bonded_neighbours_Å": {"Si72": "O92 1.63, O60 1.64, O70 1.69, H135 1.69, N114 1.86", "N113": "H136 1.25, N114 1.34, C112 1.34", "N114": "N115 1.31, N113 1.34, Si72 1.86", "H135": "Si72 1.69", "H136": "N113 1.25"}, "bader_charges_e": {"Si72": 3.27, "N113": -0.77, "N114": -0.51, "H135": -0.53, "H136": 0.43}, "gap_eV": {"r²SCAN+rVV10": 3.18, "HSE06-D3(BJ)": 3.9}, "dipole_e_Å": 0.06}, {"state": "intermediate 1", "is": "a minimum", "energy_eV": 1.09, "lengths_Å": {"H136–N113": 1.01, "H135–Si72": 1.51, "H135–H136": 1.79, "N114–Si72": 1.98}}, {"state": "saddle 2", "is": "a saddle", "energy_eV": 1.12, "lengths_Å": {"H136–N113": 1.01, "H135–Si72": 1.49, "H135–H136": 1.96, "N114–Si72": 2.11}, "angles_deg": {"H135–H136–N113": 101, "H136–H135–Si72": 115, "N114–Si72–H135": 76}, "imaginary_wavenumber_per_cm": 80, "bonded_neighbours_Å": {"Si72": "H135 1.49, O60 1.65, O92 1.67, O70 1.70, N114 2.11", "N113": "H136 1.01, N114 1.35, C112 1.35", "N114": "N115 1.29, N113 1.35, Si72 2.11", "H135": "Si72 1.49", "H136": "N113 1.01"}, "bader_charges_e": {"Si72": 3.23, "N113": -0.83, "N114": -0.27, "H135": -0.7, "H136": 0.49}, "gap_eV": {"r²SCAN+rVV10": 3.13, "HSE06-D3(BJ)": 3.87}, "dipole_e_Å": 0.12}, {"state": "the path's end", "is": "a minimum", "energy_eV": 0.12, "lengths_Å": {"H136–N113": 1.02, "H135–Si72": 1.47, "H135–H136": 4.39, "N114–Si72": 4.08}, "bonded_neighbours_Å": {"Si72": "H135 1.47, O60 1.62, O92 1.63, O70 1.65", "N113": "H136 1.02, N114 1.35, C112 1.36", "N114": "N115 1.30, N113 1.35", "H135": "Si72 1.47", "H136": "N113 1.02"}, "bader_charges_e": {"Si72": 3.23, "N113": -0.83, "N114": -0.05, "H135": -0.7, "H136": 0.5}, "gap_eV": {"r²SCAN+rVV10": 2.81, "HSE06-D3(BJ)": 3.53}, "dipole_e_Å": 0.32}, {"state": "the surface after the step", "is": "a minimum", "lengths_Å": {"H135–Si72": 1.46}, "bonded_neighbours_Å": {"Si72": "H135 1.46, O92 1.61, O60 1.64, O70 1.64", "H135": "Si72 1.46"}, "bader_charges_e": {"Si72": 3.22, "H135": -0.69}, "gap_eV": {"r²SCAN+rVV10": 3.14, "HSE06-D3(BJ)": 3.87}, "band_edges_from_the_vacuum_eV": {"r²SCAN+rVV10": {"highest_filled": -5.92, "lowest_empty": -2.78}, "HSE06-D3(BJ)": {"highest_filled": -6.3, "lowest_empty": -2.43}}, "dipole_e_Å": -0.27}, {"state": "the leaving gas", "is": "a molecule of C₆H₅N₃", "lengths_Å": {"H136–N113": 1.01}, "bonded_neighbours_Å": {"N113": "H136 1.01, C112 1.36, N114 1.36", "N114": "N115 1.29, N113 1.36", "H136": "N113 1.01"}, "bader_charges_e": {"N113": -0.84, "N114": -0.05, "H136": 0.45}, "homo_lumo_gap_eV": {"r²SCAN+rVV10": 4.18, "HSE06-D3(BJ)": 4.96}}], "vibrations_at_its_top": {"method": "r²SCAN+rVV10, harmonic, with imaginary wavenumbers written as negative", "moving_atoms": "C6H6N3Si", "zero_point_energy_less_the_reactants_eV": 0.15, "wavenumbers_per_cm": [3197, 3187, 3174, 3168, 1934, 1784, 1645, 1596, 1529, 1480, 1431, 1392, 1353, 1326, 1280, 1223, 1218, 1185, 1165, 1152, 1048, 1005, 1003, 971, 931, 872, 820, 794, 782, 763, 691, 676, 663, 620, 603, 580, 509, 479, 448, 282, 276, 200, 163, 113, 83, 55, 44, -909]}, "positions_Å": {"saddle 1": "O60 8.07 5.96 13.05; O70 9.64 6.70 14.91; Si72 8.22 5.80 14.68; O92 8.73 4.40 15.34; C109 5.05 9.61 18.51; C110 3.96 8.84 18.03; C111 4.12 7.83 17.11; C112 5.43 7.61 16.67; N113 5.96 6.73 15.80; N114 7.28 6.97 15.77; N115 7.67 7.94 16.55; C116 6.53 8.38 17.14; C117 6.34 9.41 18.08; H118 4.85 10.39 19.23; H119 2.97 9.06 18.40; H120 3.29 7.24 16.74; H121 7.17 10.01 18.43; H135 6.69 5.09 14.62; H136 6.04 5.70 15.10", "the surface after the step": "O60 7.95 6.02 13.15; O70 9.70 6.99 14.87; Si72 8.18 6.39 14.73; O92 8.12 5.08 15.67; H135 7.22 7.41 15.15"}}], "rates": {"about": "Rates are by transition-state theory, from each named method's energies on r²SCAN+rVV10's structures, with a value for each temperature. The spread is the range of the methods' logarithms. rev-vdW-DF2 and optB88-vdW are close kin, so their agreement shows little. Gases are ideal, with their translation, rigid rotation, symmetry number and spin. Calculated vibrations are r²SCAN+rVV10's harmonic ones, of the whole molecule and of the surface's light atoms that it engages. A small imaginary one counts as real, and any under 50 cm⁻¹ is raised to that. Every site is taken to cover 0.2 nm², to match the calculated one, to ignore its neighbours and to trap each molecule that strikes it while it's empty. Desorption follows from that by detailed balance. “At once” marks a constant over kT/h, about 10¹³ s⁻¹, where this theory fails and no spread is given. A reaction's rate is how fast an unreacted site is converted for good, if that were its only reaction. A layer's group that leaves as a molecule counts as lost only once it's in the gas. The rate includes the wait for a molecule, so it can't exceed the collisions, and methods that all reach that limit may still differ on the barrier. Tunnelling, other conformers and a weakly bound molecule's free gliding are left out, so the spread isn't the whole error. These are single steps on an ideal face, and not rates of growth.", "celsius": [150, 250, 350, 450], "gas_pressure_Pa": 10, "log10_collisions_with_a_site_per_second": [5.3, 5.2, 5.2, 5.1], "the_whole_molecule": {"vibrations": "calculated", "entropy_of_adsorption_J_per_mol_K_at_250_C_and_1_bar": -59, "desorption": {"log10_prefactor_per_second_at_250_C": 12.1, "arrhenius_activation_energy_eV_at_250_C": {"optB88-vdW": 0.04}, "log10_rate_constant_per_second": {"r²SCAN+rVV10": [12.4, 12.3, 12.3, 12.2], "rev-vdW-DF2": [12.3, 12.2, 12.2, 12.2], "optB88-vdW": [11.6, 11.7, 11.8, 11.8], "HSE06-D3(BJ)": [12.1, 12.1, 12.1, 12.1], "ωB97M-V": [12.1, 12.1, 12.1, 12.1], "spread": [0.8, 0.6, 0.5, 0.4]}}, "log10_share_of_sites_taken_if_it_did_not_react": {"r²SCAN+rVV10": [-7.1, -7.1, -7.1, -7.1], "rev-vdW-DF2": [-7.0, -7.0, -7.0, -7.0], "optB88-vdW": [-6.4, -6.5, -6.6, -6.6], "HSE06-D3(BJ)": [-6.9, -6.9, -6.9, -6.9], "ωB97M-V": [-6.8, -6.9, -6.9, -6.9], "spread": [0.7, 0.6, 0.5, 0.5]}}, "reactions": [{"equation": "C₆H₄N₃* + H₂ → benzotriazole + H*", "vibrations": "calculated", "over_its_transition_state_from_the_bound_molecule": {"log10_prefactor_per_second_at_250_C": 9.4, "arrhenius_activation_energy_eV_at_250_C": {"r²SCAN+rVV10": 1.54, "rev-vdW-DF2": 1.56, "optB88-vdW": 1.69, "HSE06-D3(BJ)": 1.55, "ωB97M-V": 1.72}, "log10_rate_constant_per_second": {"r²SCAN+rVV10": [-8.9, -5.4, -3.0, -1.3], "rev-vdW-DF2": [-9.2, -5.6, -3.2, -1.5], "optB88-vdW": [-10.7, -6.8, -4.2, -2.4], "HSE06-D3(BJ)": [-9.0, -5.4, -3.1, -1.4], "ωB97M-V": [-11.1, -7.2, -4.5, -2.6], "spread": [2.2, 1.8, 1.5, 1.3]}}, "log10_reverse_rate_constant_per_second": {"r²SCAN+rVV10": [-2.8, 0.1, 2.0, 3.4], "rev-vdW-DF2": [-2.5, 0.3, 2.2, 3.5], "optB88-vdW": [-3.6, -0.6, 1.4, 2.9], "HSE06-D3(BJ)": [-3.4, -0.4, 1.6, 3.0], "ωB97M-V": [-6.2, -2.7, -0.3, 1.4], "spread": [3.7, 3.0, 2.5, 2.1]}, "desorption_of_its_by_product": {"log10_prefactor_per_second_at_250_C": 17.3, "arrhenius_activation_energy_eV_at_250_C": {"r²SCAN+rVV10": 0.79, "rev-vdW-DF2": 0.65, "optB88-vdW": 0.91, "HSE06-D3(BJ)": 0.77, "ωB97M-V": 0.86}, "log10_rate_constant_per_second": {"r²SCAN+rVV10": [7.9, 9.8, 11.0, 11.8], "rev-vdW-DF2": [9.5, 11.0, 12.0, 12.7], "optB88-vdW": [6.5, 8.6, 10.0, 11.0], "HSE06-D3(BJ)": [8.1, 9.9, 11.1, 11.9], "ωB97M-V": [7.0, 9.0, 10.3, 11.3], "spread": [3.0, 2.4, 2.0, 1.7]}}, "log10_chance_that_a_colliding_molecule_reacts_before_it_leaves": {"r²SCAN+rVV10": [-21.3, -17.7, -15.3, -13.5], "rev-vdW-DF2": [-21.5, -17.9, -15.4, -13.6], "optB88-vdW": [-22.3, -18.6, -16.0, -14.1], "HSE06-D3(BJ)": [-21.1, -17.6, -15.2, -13.4], "ωB97M-V": [-23.2, -19.3, -16.6, -14.7], "spread": [2.1, 1.7, 1.4, 1.3]}, "log10_rate_per_site_per_second": {"r²SCAN+rVV10": [-16.0, -12.5, -10.1, -8.4], "rev-vdW-DF2": [-16.2, -12.7, -10.3, -8.5], "optB88-vdW": [-17.1, -13.4, -10.8, -9.0], "HSE06-D3(BJ)": [-15.9, -12.4, -10.0, -8.3], "ωB97M-V": [-17.9, -14.1, -11.4, -9.5], "spread": [2.0, 1.7, 1.4, 1.2]}}]}, "notes_on_the_results": {"doubts": ["The layer is crowded, in that its weakest molecule gains 0.4 eV less than a lone one in r²SCAN+rVV10. Any one molecule's loss can relieve that, so a fast loss may only thin the layer."]}, "run_times": ["r²SCAN+rVV10 relaxation, with the learned potential PET-MAD choosing the steps, 6 runs (122 to 136 atoms): 48 to 140 s each on 16 vCPUs (AMD EPYC, Intel Xeon).", "r²SCAN+rVV10 single point, with a search for lower electronic states, 11 runs (122 to 136 atoms): 94 to 178 s each on 16 vCPUs (AMD EPYC, Intel Xeon).", "r²SCAN+rVV10 relaxation of a molecule in the DFT code, with the learned potential PET-MAD choosing the steps, 2 runs (2 to 14 atoms): 13 to 47 s each on 8 vCPUs (AMD EPYC).", "r²SCAN+rVV10 single point of a molecule in the DFT code, with a search for lower electronic states, 2 runs (2 to 14 atoms): 18 to 66 s each on 8 vCPUs (AMD EPYC).", "search for the step's paths with the learned potential PET-MAD and D3(BJ) (136 atoms): 2,197 s on 32 vCPUs (Intel Xeon).", "r²SCAN+rVV10 search for saddles and their ends in the DFT code, with the learned potential PET-MAD choosing the steps (136 atoms): 1,895 s on 16 vCPUs (AMD EPYC).", "anneals by molecular dynamics, and relaxations with a learned potential, and not DFT (122 atoms): 31 s on one shared H100.", "rev-vdW-DF2 single point of a molecule in the DFT code, with a search for lower electronic states, 2 runs (2 to 14 atoms): 10 to 45 s each on 8 vCPUs (AMD EPYC, Intel Xeon).", "optB88-vdW single point of a molecule in the DFT code, with a search for lower electronic states, 2 runs (2 to 14 atoms): 10 to 35 s each on 8 vCPUs (AMD EPYC).", "HSE06-D3(BJ) single point of a molecule in the DFT code, with a search for lower electronic states, 2 runs (2 to 14 atoms): 9 to 56 s each on 8 vCPUs (AMD EPYC, Intel Xeon).", "ωB97M-V single point of a molecule in the DFT code, with a search for lower electronic states, 2 runs (2 to 14 atoms): 25 to 185 s each on 8 vCPUs (AMD EPYC).", "rev-vdW-DF2 single point, with a search for lower electronic states (134 atoms): 71 s on 16 vCPUs (AMD EPYC).", "optB88-vdW single point, with a search for lower electronic states (134 atoms): 78 s on 16 vCPUs (AMD EPYC).", "HSE06-D3(BJ) single point, with a search for lower electronic states (134 atoms): 15 s on one H200.", "ωB97M-V single point, with a search for lower electronic states (134 atoms): 41 s on one H200.", "rev-vdW-DF2 single points on 5 structures in the DFT code, with a search for lower electronic states (136 atoms): 386 s on 16 vCPUs (AMD EPYC).", "optB88-vdW single points on 5 structures in the DFT code, with a search for lower electronic states (136 atoms): 286 s on 16 vCPUs (AMD EPYC).", "HSE06-D3(BJ) single points on 5 structures in the DFT code, with a search for lower electronic states (136 atoms): 109 s on one H200.", "ωB97M-V single points on 5 structures in the DFT code, with a search for lower electronic states (136 atoms): 213 s on one H200.", "r²SCAN+rVV10 force constants by finite differences in the DFT code, 9 runs (122 to 136 atoms): 183 to 1,294 s each on 16 vCPUs (AMD EPYC, Intel Xeon).", "r²SCAN+rVV10 force constants by finite differences in the DFT code, 2 runs (2 to 14 atoms): 25 to 843 s each on 8 vCPUs (AMD EPYC)."]}